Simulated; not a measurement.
{"formula": "CaSn", "space_group": "Cmcm", "property": "vacancy", "of": {"defect": "Ca vacancy", "charge": 0}, "method": {"name": "r²SCAN supercell, relaxed in a fixed cell", "program": "dft", "known_error": "In 25 pure metals the vacancy's energy was 0.3 eV from the measured one on average and up to 1.1 eV off; no alloy or metallic compound was checked, and of magnetic compounds only two oxides, whose O vacancies were 0.3 and 0.9 eV too high."}, "notes": ["It is in a supercell of 48 atoms that repeats every 11.5 Å.", "Its cell was run without spin, so no moment was looked for.", "In the compound the chemical potential of Ca is at most its element's, and wherever it is lower, the vacancy costs less by as much.", "The values leave out spin–orbit coupling."], "values": {"formation_energy_with_its_atom_put_in_its_element_eV": 2.01, "the_same_with_no_atom_moved_eV": 2.1, "element_as": "fcc Ca (space group Fm-3m)", "change_of_net_moment_muB": null}, "structure": {"cell": {"a": 4.818, "b": 11.522, "c": 4.37}, "sites": [["Ca", "4c", 0, 0.1335, 0.25], ["Sn", "4c", 0, 0.4155, 0.25]], "relaxed_in": "r²SCAN", "starting_structure": "a calculated one from the Materials Project"}, "ground_state": {"method": "r²SCAN", "program": "dft", "energy_above_hull_meV_per_atom": 0, "magnetic_order": "none"}, "notes_on_the_results": {"notes": ["Relaxing moves the nearest atoms: 7 Sn by 0.01 Å outwards on average; 2 Ca by 0.13 Å inwards.", "A learned potential (PET-OMat) gave DFT its first guess, and found no other low minimum by pushing the atoms around this vacancy."]}, "run_times": {"this_property": ["The learned potential PET-OMat, relaxations of a supercell with a vacancy (47 atoms, 1 defect position): 33 s on 16 vCPUs (AMD EPYC).", "r²SCAN relaxation in a fixed cell, 2 runs (16 k-points, 4 steps): 20 s (48 atoms) and 41 s (47 atoms) on 16 vCPUs.", "r²SCAN single point, 2 runs (4 atoms): 10 s (192 k-points) and 24 s (1,152 k-points) on 4 vCPUs (Intel Xeon).", "r²SCAN single point, 2 runs (47 atoms): 12 s (16 k-points) and 2.3 min (96 k-points) on 16 vCPUs.", "Together these used 67 vCPU-minutes.", "Its runs, timed or not, include those on the perfect crystal, but not any shared ones behind its element's energy."]}}